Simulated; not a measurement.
{"formula": "Cs2CaCdAs2", "space_group": "P-4m2", "property": "relaxed structure and formation energy", "method": {"name": "r²SCAN+rVV10", "program": "dft"}, "notes": ["A learned potential took the relaxation's first steps, and DFT finished it. No distortion of lower symmetry was looked for, except any that an order of spins or orbitals brings, so the crystal may be unstable against one.", "The hull is built from a list of measured and predicted phases of these elements, in the same method. Most of those were relaxed by a learned potential and then loosely by DFT, which in a few left the potential's cell as it was.", "The formation energy is relative to bcc Cs, fcc Ca, hcp Cd and grey As.", "Our list of phases has no other structure of this formula, so none was compared.", "The gap in r²SCAN+rVV10 is typically 20 to 30% too narrow, by our tests."], "structure": {"cell": {"a": 4.827, "c": 8.479}, "sites": [["Cs", "2g", 0, 0.5, 0.3628], ["Ca", "1a", 0, 0, 0], ["Cd", "1b", 0.5, 0.5, 0], ["As", "2g", 0, 0.5, 0.815]], "relaxed_in": "r²SCAN+rVV10", "before_relaxation": {"source": "a calculated one from the Open Quantum Materials Database", "space_group": "P-4m2", "cell": {"a": 4.896, "c": 8.631}, "sites": [["Cs", "2g", 0, 0.5, 0.357], ["Ca", "1a", 0, 0, 0], ["Cd", "1b", 0.5, 0.5, 0], ["As", "2g", 0, 0.5, 0.8166]]}}, "values": {"formation_energy_eV_per_atom": -0.866, "energy_above_hull_meV_per_atom": 0, "cohesive_energy_eV_per_atom": 2.74, "band_gap_eV": 1.16, "gap_is_direct": false, "least_direct_gap_eV": 1.25, "density_g_per_cm3": 4.78, "volume_Å3_per_atom": 32.93, "magnetic_order": "none", "dimensions_of_bonding": 3, "is_polar": false, "nearest_neighbours_Å": {"Ca–As": 2.88, "Cd–As": 2.88, "Cs–As": 3.73}, "neighbours": {"Cs": "5 As (4 at 3.73 and 1 at 3.83 Å) [CsAs₅ square pyramid]", "Ca": "4 As at 2.88 Å and 4 Cd at 3.41 Å [CaAs₄ tetrahedron, angles 107 to 114°]", "Cd": "4 As at 2.88 Å and 4 Ca at 3.41 Å [CdAs₄ tetrahedron, angles 107 to 114°]", "As": "2 Ca at 2.88 Å, 2 Cd at 2.88 Å and 5 Cs (4 at 3.73 and 1 at 3.83 Å)"}, "shortest_distances_of_other_pairs_Å": {"Cs–Ca": 3.91, "Cs–Cd": 3.91}, "lowest_mixture_of_other_formulas": [{"formula": "CsCaAs", "space_group": "P4/nmm", "share_of_atoms": 0.5, "formation_energy_eV_per_atom": -1.081, "structure_is_by_analogy": true}, {"formula": "CsCdAs", "space_group": "P4/nmm", "share_of_atoms": 0.5, "formation_energy_eV_per_atom": -0.568, "structure_is_by_analogy": true}], "energy_above_that_mixture_meV_per_atom": -41}, "notes_on_the_results": {"notes": ["Through its 4 As, Ca shares edges with 4 Cd, and corners with 4 Ca (Ca–As–Ca 114°). Through its 4 As, Cd shares edges with 4 Ca, and corners with 4 Cd (Cd–As–Cd 114°). That count leaves out Cs.", "The relaxed crystal is itself among the listed phases, one from OQMD.", "No moments survive from a start with parallel spins.", "The band gap is indirect, from Z to Γ. The least direct gap lies at Γ."], "on_the_method": {"known_error": "On compounds with a large volume per atom in our tests, it missed measured formation enthalpies by 0.06 eV per atom and volumes by 1.7% on average. Its competing phases and elements may have used any of our builds. Put on one zero, their energies agreed within 0.13 meV per atom in nine of ten, but about one magnetic run in fifty ended in another state."}}, "run_times": {"relaxation_and_ground_state": ["The learned potential PET-MAD, first guess at the structure, which DFT may not use (6 atoms): 15 s on 4 vCPUs (AMD EPYC).", "r²SCAN+rVV10 single point, 2 runs (6 atoms): 14 s (192 k-points) and 16 s (75 k-points, spin-polarised) on 4 vCPUs (Intel Xeon).", "r²SCAN+rVV10 relaxation (6 atoms, 75 k-points, 6 steps): 18 s on 4 vCPUs (AMD EPYC).", "r²SCAN+rVV10 single point with band energies, 2 runs (6 atoms, 75 k-points): 9 s (bands at 12 k-points) and 14 s (bands at 59 k-points) on 4 vCPUs (AMD EPYC).", "Together these used 5.7 vCPU-minutes."]}}